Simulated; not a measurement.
{"formula": "GdCuPb", "space_group": "P6_3mc", "property": "Bader charges", "method": {"name": "r²SCAN, with Bader's analysis of the density", "program": "our DFT code", "known_error": "In our tests on over 100 crystals, our DFT code's and VASP's mean charges of an element differed by 0.01 e in the median, and by about 0.3 e at most, in perchlorates, where our DFT code's match a calculation with all the electrons."}, "notes": ["A Bader charge is not an oxidation state: in a salt it's usually smaller, and in an alloy it also counts how the atoms share the space.", "Our own script averages the atoms' charges, and gives any maximum of the density on a bond between two like atoms of a non-metal or metalloid to those atoms.", "Electrons between the atoms, as in an electride, count as an atom's unless the density has a maximum there.", "The values leave out spin–orbit coupling.", "The remaining notes are on the crystal's structure and ground state.", "r²SCAN can choose the wrong magnetic order in a metal."], "caution": "The crystal's structure or ground state is in some doubt; see the notes after the results.", "values": {"mean_charges_e": {"Gd": 1.48, "Cu": -0.5, "Pb": -0.98}, "mean_basin_volumes_Å3": {"Gd": 19.0, "Cu": 18.6, "Pb": 30.9}}, "structure": {"cell": {"a": 4.608, "c": 7.45}, "sites": [["Gd", "2a", 0, 0, 0], ["Cu", "2b", "1/3", "2/3", 0.1755], ["Pb", "2b", "1/3", "2/3", 0.7694]], "relaxed_in": "r²SCAN", "starting_structure": "a calculated one from the Open Quantum Materials Database"}, "ground_state": {"method": "r²SCAN", "program": "our DFT code", "energy_above_hull_meV_per_atom": 19, "magnetic_order": "antiferromagnetic"}, "notes_on_the_results": {"notes": ["The remaining notes are on the crystal's structure and ground state.", "The crystal lies 19 meV per atom above another structure of this formula, one built by analogy with a form of GdAuPb, in space group F-43m.", "A non-collinear magnetic order, of which none was calculated, is likely to be lower."]}, "run_times": {"this_property": ["Our DFT code, r²SCAN single point with Bader charges (12 atoms, 504 k-points, spin-polarised): 97 s on 16 vCPUs (AMD EPYC)."]}}